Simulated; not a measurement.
{"material": "amorphous SiO₂/largely crystalline HfO₂ with an oxide layer of 75% Ti and 25% Bi", "family": "dipole layers between amorphous silica and largely crystalline hafnia", "design": {"dopant": "Ti", "codopant": "Bi", "share": 25}, "added_cations_1e14_per_cm2": {"Bi": 1.81, "Ti": 5.44}, "method": "Learned potentials made this structure. NEP89 quenched the two films, and PET-MAD relaxed them, and then, with every mass set to 25 u, melted the middle of the stack at 5000 K, held it at 3200 K for 4.5 ps, cooled it to 1400 K in 9 ps and then to 100 K, and relaxed it. r²SCAN at 500 eV (PAW, Γ point, dipole correction) then relaxed it for up to 12 steps, towards 0.12 eV/Å. Atoms tagged 0 stayed where the potentials put them, and those tagged 2 moved as one body. The undoped stacks' and crystalline oxides' values were calculated beforehand in the DFT code, with the same PAW files. A threshold shift is the vacuum step of a blank, which is the same stack with a layer of HfO₂, less this stack's.", "check_against_measurements": "This method missed its check: for six elements, differences between mean shifts were 0.32 V off, where 0.25 was allowed and predicting no change gives 0.44. That supports a large change's direction, and not its size. The other quantities are unchecked. No measured shift was compared for Bi. Measured with Ti alone, in other stacks: about +0.25 V for 1 nm of its oxide (Maeng et al., Applied Physics Letters 96, 082905, 2010).", "limits": "There is no silicon channel, gate metal or fixed charge, and the layer was put at the interface by hand. The potentials have no explicit long-range electrostatics. PET-MAD's energies favour large dipoles more than r²SCAN's do, so it probably exaggerates differences between layers. The slab's free faces can set its gap. The melt's height is fixed by an assumed volume for each oxide, which the added thickness mostly repeats.", "note": "This is one small glass. Its step scatters from glass to glass by 0.6 to 1.2 V, depending on the layer, so only the mean of many is a prediction. A state's shares are as the DFT code divides it among the atoms, and another division would give other shares.", "zero_of_the_shifts": "The blank only adds HfO₂ to HfO₂, which should shift nothing, yet its vacuum step lies 0.26 ± 0.05 V from that of the stack with no layer, for an unknown cause. So the zero of these shifts is unsure by about that much, and those from the blank were mostly more negative than the measured ones.", "threshold_shift_of_all_cells_V": {"mean": -0.28, "standard_error": 0.057, "cells": 126, "mean_from_the_stack_with_no_layer": -0.018}, "r2SCAN": {"vacuum_step_hafnia_less_silica_eV": -1.073, "slab_gap_eV": 3.136, "highest_filled_state_shares": {"O": 0.95, "Si": 0.0, "Hf": 0.05, "Ti": 0.0, "Bi": 0.0}, "lowest_empty_state_shares": {"O": 0.2, "Si": 0.0, "Hf": 0.03, "Ti": 0.76, "Bi": 0.01}, "threshold_shift_V": -0.355, "largest_force_left_eV_per_angstrom": 0.097, "dopants": {"Bi": {"effective_coordination_number": 3.87, "oxygen_bond_angstrom": 2.23, "share_of_its_oxygens_on_Si": 0.33, "share_of_its_oxygens_on_Hf": 0.67}, "Ti": {"effective_coordination_number": 4.62, "oxygen_bond_angstrom": 1.886, "share_of_its_oxygens_on_Si": 0.28, "share_of_its_oxygens_on_Hf": 0.79}}, "Si_O_Si_bridges": 43, "oxygens_on_one_Si": 10, "O_O_bonds": 0}, "structure_from_the_learned_potentials": {"cell_angstrom": [10.5, 10.5, 29.0], "elements": "O Si Si Si O O O Si O O O Si Si O Si O Si Si Si O Si O O Si O O O Si Si O O O O O Si O O Si O O Si O O O O Si O O Si O O O O Si O Si O O O Si Si O O Si O O O O O O O O O O O O O O O Hf O O O Hf O O O Hf O O Hf O Hf O O O O Hf O O O Hf O O Hf O O Hf Hf Hf O O O Hf O Hf O O O O O Hf Hf Hf Hf O O O Hf Hf O O Hf O O O Hf Hf Hf O Hf O O O O O Ti O Ti O O Bi Bi O O O O O Ti Ti O O Ti Ti O O O", "tags": "00111100000110111001000110100110001110100111110011010100111110001101111012212111111212121221211121122221122121122121221212122111122212221121222111111111111111111111111", "positions_angstrom": [[3.377, 3.662, 5.89], [4.443, 4.417, 6.873], [6.91, 6.305, 9.091], [5.82, 1.63, 10.953], [8.411, 9.232, 11.363], [2.175, 6.022, 11.43], [4.053, 10.207, 8.338], [3.452, 9.07, 7.335], [10.32, 10.194, 5.703], [0.429, 7.787, 6.986], [9.6, 4.135, 7.201], [4.605, 8.04, 12.093], [4.828, 9.792, 9.744], [0.727, 4.237, 5.246], [9.7, 6.871, 13.651], [4.695, 0.516, 10.801], [0.761, 6.748, 11.237], [1.226, 7.245, 8.335], [0.24, 4.218, 8.32], [2.344, 2.682, 14.782], [5.361, 7.169, 6.818], [0.87, 9.965, 8.158], [9.397, 2.346, 5.212], [7.607, 7.873, 11.711], [0.626, 1.113, 10.209], [4.699, 8.564, 6.431], [7.352, 1.11, 10.884], [9.644, 3.925, 5.614], [10.428, 0.563, 8.833], [8.269, 7.065, 12.925], [8.992, 10.4, 9.173], [4.219, 6.012, 6.751], [7.773, 5.666, 7.845], [6.551, 6.678, 5.826], [1.032, 1.631, 11.729], [5.723, 2.688, 9.786], [10.026, 3.625, 9.613], [0.819, 9.331, 6.658], [5.67, 2.275, 12.446], [2.749, 7.837, 8.173], [1.814, 3.294, 6.092], [7.667, 7.023, 10.314], [2.598, 1.656, 12.042], [7.563, 3.435, 14.597], [3.332, 4.901, 13.624], [3.477, 5.327, 12.093], [6.019, 4.172, 6.481], [0.948, 5.666, 8.431], [7.816, 10.204, 10.217], [6.448, 9.661, 9.502], [9.992, 1.498, 7.58], [10.109, 5.612, 11.166], [1.41, 1.772, 5.682], [4.895, 4.059, 9.781], [2.364, 9.515, 6.207], [7.235, 5.285, 6.336], [6.178, 8.422, 12.231], [3.914, 4.152, 11.052], [0.762, 7.665, 9.887], [9.836, 4.036, 11.163], [9.704, 1.04, 14.036], [4.112, 3.984, 8.398], [5.928, 7.349, 8.346], [10.37, 1.303, 5.998], [6.005, 5.201, 9.806], [0.408, 3.128, 11.952], [1.483, 3.366, 7.69], [0.322, 0.726, 12.91], [4.166, 8.579, 10.595], [8.349, 3.765, 11.747], [4.654, 6.429, 12.027], [8.346, 4.826, 5.219], [7.788, 2.037, 17.692], [3.442, 5.358, 21.97], [10.441, 0.106, 21.967], [8.925, 3.907, 19.508], [6.941, 7.885, 21.78], [5.036, 4.837, 16.664], [3.301, 1.054, 18.01], [3.431, 7.918, 19.742], [5.184, 6.753, 20.129], [8.308, 1.282, 13.275], [5.849, 1.008, 16.007], [10.442, 3.884, 23.356], [1.75, 1.557, 20.185], [8.69, 2.59, 23.727], [5.233, 1.606, 20.219], [1.692, 1.22, 22.25], [2.604, 3.579, 17.114], [5.191, 7.842, 23.735], [3.442, 3.882, 23.353], [7.997, 4.701, 16.623], [5.193, 1.219, 22.25], [0.137, 4.203, 16.655], [10.376, 6.453, 18.121], [4.11, 9.48, 16.787], [3.44, 2.631, 21.766], [8.793, 0.284, 18.3], [8.673, 1.363, 20.059], [1.695, 5.03, 23.787], [3.442, 0.104, 21.964], [8.692, 6.476, 22.267], [1.691, 2.59, 23.721], [9.794, 7.654, 15.053], [1.711, 5.426, 17.889], [8.692, 10.286, 23.784], [10.442, 5.36, 21.974], [6.758, 8.37, 19.588], [10.441, 9.139, 23.362], [1.112, 2.373, 16.394], [1.632, 6.718, 20.119], [5.192, 2.588, 23.722], [10.434, 2.635, 21.769], [6.294, 3.138, 16.372], [5.192, 5.029, 23.785], [10.426, 7.916, 19.58], [10.433, 7.886, 21.781], [8.689, 7.843, 23.742], [10.156, 9.283, 17.547], [6.94, 2.633, 21.767], [6.868, 6.965, 18.185], [8.691, 1.223, 22.252], [6.978, 2.634, 19.516], [5.194, 6.471, 22.263], [6.943, 3.882, 23.355], [1.388, 4.022, 19.278], [1.77, 9.073, 19.177], [8.744, 6.72, 20.143], [2.271, 9.977, 17.454], [3.442, 9.138, 23.359], [6.944, 5.358, 21.972], [1.693, 10.285, 23.781], [0.042, 2.696, 19.708], [5.191, 10.285, 23.782], [1.689, 7.843, 23.734], [8.694, 5.031, 23.788], [8.409, 5.557, 18.482], [3.506, 2.484, 19.511], [6.942, 9.137, 23.361], [6.615, 4.531, 18.98], [1.692, 6.472, 22.264], [6.943, 0.105, 21.967], [3.439, 7.883, 21.779], [2.447, 5.779, 15.913], [1.306, 0.372, 15.941], [5.354, 2.404, 18.049], [9.273, 4.182, 15.403], [6.883, 10.034, 18.143], [0.06, 9.108, 15.787], [3.442, 6.713, 18.095], [0.043, 1.532, 18.009], [3.762, 1.412, 13.803], [3.686, 7.613, 15.422], [10.03, 2.382, 14.961], [4.869, 3.076, 14.898], [1.827, 8.423, 16.031], [8.754, 9.213, 19.662], [4.9, 9.236, 19.471], [3.42, 4.222, 15.415], [5.266, 0.394, 17.511], [3.742, 8.553, 13.36], [9.415, 10.314, 15.023], [7.431, 2.765, 12.948], [5.086, 5.552, 18.49], [0.361, 7.468, 12.652], [4.021, 4.417, 19.319], [9.786, 5.3, 14.085]]}, "structure_after_r2SCAN": {"cell_angstrom": [10.5, 10.5, 29.0], "elements": "O Si Si Si O O O Si O O O Si Si O Si O Si Si Si O Si O O Si O O O Si Si O O O O O Si O O Si O O Si O O O O Si O O Si O O O O Si O Si O O O Si Si O O Si O O O O O O O O O O O O O O O Hf O O O Hf O O O Hf O O Hf O Hf O O O O Hf O O O Hf O O Hf O O Hf Hf Hf O O O Hf O Hf O O O O O Hf Hf Hf Hf O O O Hf Hf O O Hf O O O Hf Hf Hf O Hf O O O O O Ti O Ti O O Bi Bi O O O O O Ti Ti O O Ti Ti O O O", "tags": "00111100000110111001000110100110001110100111110011010100111110001101111012212111111212121221211121122221122121122121221212122111122212221121222111111111111111111111111", "positions_angstrom": [[3.377, 3.662, 5.89], [4.443, 4.417, 6.873], [6.925, 6.314, 9.089], [5.84, 1.651, 10.946], [8.496, 9.254, 11.286], [2.295, 6.101, 11.346], [4.053, 10.207, 8.338], [3.452, 9.07, 7.335], [10.32, 10.194, 5.703], [0.429, 7.787, 6.986], [9.6, 4.135, 7.201], [4.702, 8.1, 12.056], [4.842, 9.833, 9.731], [0.727, 4.237, 5.246], [9.855, 7.087, 13.588], [4.706, 0.557, 10.783], [0.848, 6.763, 11.192], [1.226, 7.245, 8.335], [0.24, 4.218, 8.32], [2.493, 2.98, 14.525], [5.361, 7.169, 6.818], [0.87, 9.965, 8.158], [9.397, 2.346, 5.212], [7.69, 7.913, 11.675], [0.58, 1.029, 10.258], [4.699, 8.564, 6.431], [7.374, 1.11, 10.945], [9.644, 3.925, 5.614], [10.428, 0.563, 8.833], [8.385, 7.17, 12.916], [8.961, 10.444, 9.109], [4.219, 6.012, 6.751], [7.773, 5.666, 7.845], [6.551, 6.678, 5.826], [0.998, 1.496, 11.789], [5.768, 2.679, 9.749], [10.067, 3.606, 9.62], [0.819, 9.331, 6.658], [5.701, 2.317, 12.426], [2.749, 7.837, 8.173], [1.814, 3.294, 6.092], [7.711, 7.015, 10.307], [2.556, 1.392, 12.108], [7.722, 3.588, 14.439], [3.518, 5.151, 13.577], [3.607, 5.434, 12.013], [6.019, 4.172, 6.481], [0.948, 5.666, 8.431], [7.832, 10.235, 10.192], [6.46, 9.711, 9.48], [9.992, 1.498, 7.58], [10.252, 5.564, 11.222], [1.41, 1.772, 5.682], [4.936, 4.049, 9.761], [2.364, 9.515, 6.207], [7.235, 5.285, 6.336], [6.274, 8.497, 12.178], [3.981, 4.169, 11.056], [0.744, 7.676, 9.852], [9.95, 3.991, 11.181], [9.689, 1.124, 14.167], [4.112, 3.984, 8.398], [5.928, 7.349, 8.346], [10.37, 1.303, 5.998], [6.05, 5.18, 9.783], [0.506, 3.05, 11.951], [1.483, 3.366, 7.69], [0.211, 0.647, 12.99], [4.202, 8.621, 10.576], [8.464, 3.679, 11.743], [4.805, 6.497, 11.886], [8.346, 4.826, 5.219], [8.189, 2.192, 17.432], [3.956, 5.516, 21.737], [10.955, 0.265, 21.734], [9.385, 4.02, 19.294], [7.455, 8.043, 21.547], [5.381, 5.051, 16.481], [3.745, 1.263, 17.902], [4.037, 8.261, 19.517], [5.686, 6.92, 19.915], [8.242, 1.192, 13.477], [6.1, 1.121, 15.901], [10.956, 4.042, 23.122], [2.238, 1.676, 19.965], [9.204, 2.748, 23.494], [5.71, 1.783, 20.004], [2.206, 1.378, 22.016], [2.832, 3.715, 16.916], [5.705, 8.001, 23.502], [3.956, 4.04, 23.119], [8.155, 4.897, 16.458], [5.708, 1.378, 22.016], [0.161, 4.256, 16.594], [10.923, 6.574, 17.996], [4.391, 9.62, 16.932], [3.954, 2.789, 21.533], [9.209, 0.414, 17.892], [9.156, 1.482, 19.761], [2.21, 5.188, 23.553], [3.956, 0.262, 21.731], [9.206, 6.634, 22.034], [2.205, 2.748, 23.487], [10.021, 8.047, 14.874], [2.425, 5.625, 18.022], [9.206, 10.445, 23.55], [10.957, 5.518, 21.741], [7.365, 8.488, 19.374], [10.955, 9.298, 23.129], [1.305, 2.629, 16.128], [2.237, 6.855, 19.855], [5.706, 2.747, 23.488], [10.948, 2.793, 21.535], [6.523, 3.314, 16.199], [5.706, 5.187, 23.552], [10.946, 8.086, 19.351], [10.947, 8.045, 21.548], [9.203, 8.002, 23.509], [10.811, 9.433, 17.395], [7.454, 2.791, 21.534], [7.368, 7.078, 17.955], [9.205, 1.381, 22.019], [7.465, 2.782, 19.303], [5.708, 6.63, 22.03], [7.457, 4.04, 23.122], [1.825, 4.126, 19.2], [2.255, 9.28, 19.105], [9.189, 6.889, 19.895], [2.522, 10.316, 17.398], [3.956, 9.296, 23.126], [7.458, 5.516, 21.739], [2.207, 10.443, 23.547], [0.501, 2.756, 19.492], [5.705, 10.443, 23.548], [2.203, 8.002, 23.501], [9.208, 5.189, 23.554], [8.985, 5.653, 18.246], [3.953, 2.732, 19.33], [7.456, 9.296, 23.128], [7.045, 4.699, 18.873], [2.206, 6.631, 22.03], [7.457, 0.263, 21.734], [3.954, 8.041, 21.545], [2.806, 5.997, 15.961], [1.781, 0.616, 15.607], [5.744, 2.635, 17.91], [9.412, 4.34, 15.27], [7.347, 10.121, 17.874], [0.538, 9.342, 15.599], [4.083, 7.054, 17.882], [0.619, 1.566, 17.784], [3.752, 1.409, 13.848], [4.084, 7.75, 15.48], [10.168, 2.58, 14.746], [5.014, 3.154, 14.856], [2.23, 8.666, 15.913], [9.284, 9.363, 19.334], [5.566, 9.467, 19.468], [3.675, 4.401, 15.287], [5.64, 0.532, 17.444], [3.879, 8.592, 13.339], [9.625, 10.694, 15.5], [7.485, 2.707, 12.916], [5.655, 5.795, 18.273], [0.474, 7.603, 12.524], [4.281, 4.733, 18.949], [10.032, 5.561, 14.094]]}, "run_times": ["melt and quench of 2 cells with the learned potential PET-MAD, 64 runs (167 atoms): 2,158 to 6,281 s each on 4 vCPUs (AMD EPYC, Intel Xeon).", "r²SCAN relaxation, 128 runs (167 atoms): 103 to 1,185 s each on 16 vCPUs (AMD EPYC, Intel Xeon).", "HSE06 single point, 4 runs (167 atoms): 488 to 725 s each on 16 vCPUs (AMD EPYC, Intel Xeon)."]}